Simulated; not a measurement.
{"formula": "Rb2YGaSi4O12", "space_group": "C2/c", "property": "Bader charges", "method": {"name": "r²SCAN, with Bader's analysis of the density", "program": "our DFT code", "known_error": "In our tests on over 100 crystals, our DFT code's and VASP's mean charges of an element differed by 0.01 e in the median, and by about 0.3 e at most, in perchlorates, where our DFT code's match a calculation with all the electrons."}, "notes": ["Sites are numbered by element in the order of the structure's list, and are given only where an element's atoms differ by 0.05 e or more.", "A Bader charge is not an oxidation state: in a salt it's usually smaller, and in an alloy it also counts how the atoms share the space.", "Our own script averages the atoms' charges, and gives any maximum of the density on a bond between two like atoms of a non-metal or metalloid to those atoms.", "The remaining notes are on the crystal's structure and ground state.", "The gap in r²SCAN is typically 20 to 30% too narrow, by our tests."], "values": {"mean_charges_e": {"Rb": 0.89, "Y": 2.33, "Ga": 2.0, "Si": 3.33, "O": -1.62}, "charges_of_unlike_sites_e": {"O1": -1.54, "O2": -1.54, "O3": -1.56, "O4": -1.7, "O5": -1.7, "O6": -1.7, "O7": -1.55, "O8": -1.61, "O9": -1.7, "O10": -1.61, "O11": -1.62, "O12": -1.6}, "mean_basin_volumes_Å3": {"Rb": 26.6, "Y": 12.7, "Ga": 8.6, "Si": 2.8, "O": 17.5}}, "structure": {"cell": {"a": 26.933, "b": 7.27, "c": 14.881, "beta": 123.23}, "sites": [["Rb", "8f", 0.0352, 0.2341, 0.4537], ["Rb", "8f", 0.191, 0.006, 0.9654], ["Y", "8f", 0.2312, 0.2178, 0.7503], ["Ga", "8f", 0.0696, 0.2017, 0.7253], ["Si", "8f", 0.0623, 0.2732, 0.922], ["Si", "8f", 0.1198, 0.1402, 0.161], ["Si", "8f", 0.1634, 0.4758, 0.2973], ["Si", "8f", 0.1686, 0.4707, 0.5102], ["O", "8f", 0.0054, 0.3298, 0.6204], ["O", "8f", 0.0667, 0.1384, 0.8405], ["O", "8f", 0.0724, 0.0081, 0.1632], ["O", "8f", 0.0928, 0.1569, 0.0327], ["O", "8f", 0.0981, 0.4639, 0.9411], ["O", "8f", 0.1132, 0.3425, 0.2031], ["O", "8f", 0.1416, 0.3107, 0.7733], ["O", "8f", 0.1734, 0.2927, 0.5777], ["O", "8f", 0.1786, 0.4044, 0.4138], ["O", "8f", 0.1878, 0.0749, 0.2272], ["O", "8f", 0.2124, 0.3623, 0.0763], ["O", "8f", 0.2228, 0.4807, 0.2968]], "relaxed_in": "r²SCAN", "starting_structure": "a measured one from the Crystallography Open Database"}, "ground_state": {"method": "r²SCAN", "program": "our DFT code", "energy_above_hull_meV_per_atom": 0, "magnetic_order": "none"}, "notes_on_the_results": {"notes": ["The basins leave out 3% of the cell, where the density is under 0.001 electrons per bohr³."]}, "run_times": {"this_property": ["Our DFT code, r²SCAN single point with Bader charges (80 atoms, 40 k-points): 76 s on 16 vCPUs (AMD EPYC)."]}}